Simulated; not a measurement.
{"material": "amorphous SiO₂/largely crystalline HfO₂ with an oxide layer of 50% Eu and 50% La", "family": "dipole layers between amorphous silica and largely crystalline hafnia", "design": {"dopant": "La", "codopant": "Eu", "share": 50}, "added_cations_1e14_per_cm2": {"Eu": 3.63, "La": 3.63}, "method": "Learned potentials made this structure. NEP89 quenched the two films, and PET-MAD relaxed them, and then, with every mass set to 25 u, melted the middle of the stack at 5000 K, held it at 3200 K for 4.5 ps, cooled it to 1400 K in 9 ps and then to 100 K, and relaxed it. r²SCAN in VASP at 420 eV (PAW, Γ point, dipole correction) then relaxed it for up to 12 steps, towards 0.12 eV/Å. Atoms tagged 0 stayed where the potentials put them, and those tagged 2 moved as one body. A threshold shift is the vacuum step of a blank, which is the same stack with a layer of HfO₂, less this stack's. The learned potential is poor for open 4f shells, so it melted Y in place of Eu, and only the DFT relaxation tells the two apart. There Eu is trivalent, with its 4f electrons held in the core, so their levels are left out of the gap. Our DFT code has no PAW file of Eu, Gd or Yb with 4f in the core, so VASP calculated these cells. The undoped ones are our DFT code's.", "check_against_measurements": "This method missed its check: for six elements, differences between mean shifts were 0.32 V off, where 0.25 was allowed and predicting no change gives 0.44. That supports a large change's direction, and not its size. The other quantities are unchecked. No measured shift was compared for Eu.", "limits": "There is no silicon channel, gate metal or fixed charge, and the layer was put at the interface by hand. The potentials have no explicit long-range electrostatics. PET-MAD's energies favour large dipoles more than r²SCAN's do, so it probably exaggerates differences between layers. The slab's free faces can set its gap. The melt's height is fixed by an assumed volume for each oxide, which the added thickness mostly repeats.", "note": "This is one small glass. Its step scatters from glass to glass by 0.6 to 1.2 V, depending on the layer, so only the mean of many is a prediction. A state's shares are of its weight inside VASP's PAW spheres, and another division would give other shares.", "zero_of_the_shifts": "The blank only adds HfO₂ to HfO₂, which should shift nothing, yet its vacuum step lies 0.26 ± 0.05 V from that of the stack with no layer, for an unknown cause. So the zero of these shifts is unsure by about that much, and those from the blank were mostly more negative than the measured ones.", "threshold_shift_of_all_cells_V": {"mean": -0.536, "standard_error": 0.068, "cells": 127, "mean_from_the_stack_with_no_layer": -0.275}, "r2SCAN": {"vacuum_step_hafnia_less_silica_eV": -1.462, "slab_gap_eV": 4.063, "highest_filled_state_shares": {"O": 0.94, "Si": 0.0, "Hf": 0.0, "La": 0.0, "Eu": 0.05}, "lowest_empty_state_shares": {"O": 0.15, "Si": 0.0, "Hf": 0.84, "La": 0.0, "Eu": 0.0}, "threshold_shift_V": -0.13, "largest_force_left_eV_per_angstrom": 0.296, "dopants": {"Eu": {"effective_coordination_number": 5.74, "oxygen_bond_angstrom": 2.345, "share_of_its_oxygens_on_Si": 0.35, "share_of_its_oxygens_on_Hf": 0.8}, "La": {"effective_coordination_number": 5.28, "oxygen_bond_angstrom": 2.41, "share_of_its_oxygens_on_Si": 0.33, "share_of_its_oxygens_on_Hf": 0.81}}, "Si_O_Si_bridges": 41, "oxygens_on_one_Si": 14, "O_O_bonds": 0}, "structure_from_the_learned_potentials": {"cell_angstrom": [10.5, 10.5, 29.0], "elements": "O O O Si O Si O Si O O O Si Si O Si O Si O O Si O O O Si Si O O O Si Si O Si O Si O Si O Si O Si O O Si O Si O O O O Si O O O O O O O O O O Si O Si O Si O O O O O Si O O O O O Hf O Hf Hf Hf Hf O O O O Hf O O Hf O O Hf O O Hf O O Hf O O O Hf O O O O Hf O Hf Hf O O O Hf O Hf O Hf O Hf O O Hf O O O O O O O O O O Hf Hf O Hf O Hf O O Hf O O O O O O O O La O O O La Eu O Eu La O Eu Eu La", "tags": "00010110010111000001011011011100011010101001101101001010110000110101000111112111221121212222221222112111212122122211121211122221211211212212211211111111111111111111", "positions_angstrom": [[5.747, 2.725, 7.446], [1.735, 3.892, 5.477], [0.318, 4.396, 7.624], [6.338, 2.962, 8.929], [6.294, 5.914, 7.306], [5.862, 2.522, 14.911], [0.892, 2.55, 12.192], [0.259, 4.372, 5.996], [9.318, 0.576, 5.216], [9.018, 3.482, 12.506], [5.131, 6.697, 5.21], [2.01, 5.033, 15.708], [1.019, 4.828, 9.098], [3.502, 3.293, 11.819], [8.843, 1.992, 5.876], [10.344, 5.91, 5.593], [7.461, 5.685, 8.408], [9.013, 8.357, 5.855], [1.593, 8.544, 7.58], [6.724, 8.172, 10.311], [6.5, 4.325, 5.255], [6.043, 7.78, 11.72], [3.315, 5.118, 16.74], [5.953, 2.95, 5.857], [1.479, 8.046, 9.165], [5.614, 8.943, 9.447], [3.918, 0.04, 8.442], [9.342, 6.614, 15.213], [0.019, 3.859, 11.821], [4.187, 8.935, 8.768], [9.634, 3.344, 5.386], [9.035, 6.769, 6.057], [1.346, 0.962, 8.248], [3.883, 4.261, 10.628], [4.337, 5.714, 11.336], [6.416, 5.857, 5.677], [0.661, 8.782, 10.318], [2.049, 9.017, 6.097], [6.966, 1.548, 9.48], [10.226, 0.905, 8.279], [7.228, 6.749, 9.646], [4.352, 7.884, 7.549], [3.193, 3.701, 6.205], [1.056, 6.461, 9.161], [5.338, 6.495, 12.501], [0.735, 9.336, 5.24], [3.041, 8.265, 9.709], [4.562, 1.96, 14.13], [9.304, 1.963, 7.445], [8.482, 2.006, 13.065], [8.743, 6.346, 7.63], [9.842, 10.011, 7.552], [5.311, 5.396, 19.126], [4.4, 3.028, 5.292], [7.744, 2.753, 18.168], [3.531, 5.275, 6.686], [5.16, 3.621, 9.816], [2.581, 4.469, 9.587], [7.236, 1.981, 5.541], [2.794, 10.474, 6.204], [9.833, 9.723, 5.952], [7.792, 6.409, 5.102], [7.998, 0.574, 10.291], [8.018, 1.079, 11.814], [3.943, 6.858, 6.312], [9.567, 0.849, 9.779], [7.516, 4.09, 8.725], [0.021, 4.095, 10.172], [2.828, 7.73, 5.499], [3.059, 2.506, 7.327], [2.815, 0.906, 7.557], [7.804, 9.442, 10.371], [0.596, 8.508, 13.593], [2.252, 0.273, 19.97], [0.521, 7.863, 18.05], [2.204, 8.035, 20.18], [0.463, 5.583, 23.468], [2.093, 1.617, 15.4], [9.24, 4.046, 17.594], [0.424, 1.388, 19.778], [2.214, 8.248, 22.363], [7.462, 5.584, 23.468], [5.734, 1.706, 16.318], [9.594, 9.453, 16.296], [7.463, 6.836, 21.884], [2.416, 0.446, 12.924], [9.212, 8.247, 22.366], [5.696, 2.709, 20.237], [7.46, 4.112, 22.08], [5.709, 2.996, 22.37], [0.461, 9.363, 22.08], [9.211, 4.436, 23.895], [7.464, 0.332, 23.474], [7.46, 1.586, 21.892], [3.848, 0.022, 18.079], [0.462, 0.331, 23.474], [5.717, 9.685, 23.895], [2.212, 4.434, 23.897], [2.145, 3.871, 18.35], [2.143, 2.797, 20.187], [7.465, 9.365, 22.076], [5.562, 8.001, 20.135], [9.36, 9.185, 18.305], [1.813, 6.586, 15.163], [5.707, 1.628, 23.846], [7.465, 8.47, 18.15], [2.21, 6.876, 23.835], [0.505, 6.728, 19.764], [5.712, 6.879, 23.837], [3.961, 5.584, 23.466], [2.651, 2.379, 13.382], [3.959, 4.111, 22.077], [9.21, 9.683, 23.898], [9.214, 1.626, 23.846], [2.196, 9.307, 18.427], [9.211, 3.408, 15.743], [5.571, 9.178, 18.267], [2.21, 1.624, 23.848], [0.178, 7.956, 15.445], [5.71, 4.438, 23.892], [4.002, 1.415, 19.704], [2.222, 5.511, 19.497], [5.923, 0.32, 19.409], [2.21, 2.994, 22.372], [0.462, 6.836, 21.882], [3.962, 6.836, 21.882], [2.215, 9.682, 23.893], [9.725, 5.363, 19.166], [9.214, 6.877, 23.84], [0.421, 2.666, 18.19], [2.341, 9.076, 16.288], [0.462, 1.584, 21.89], [3.788, 2.746, 18.179], [0.562, 0.014, 18.169], [9.21, 2.996, 22.371], [3.975, 6.651, 19.792], [3.959, 1.585, 21.89], [5.715, 8.248, 22.363], [8.989, 0.266, 19.498], [3.964, 0.331, 23.473], [3.967, 9.364, 22.079], [9.266, 2.669, 20.343], [7.491, 1.656, 19.806], [0.462, 4.111, 22.08], [2.207, 4.145, 14.409], [9.383, 7.99, 20.134], [4.205, 7.055, 13.579], [5.966, 4.07, 15.406], [7.202, 2.36, 13.979], [5.228, 9.089, 16.261], [0.479, 5.277, 12.415], [1.944, 6.876, 12.57], [0.879, 4.676, 16.844], [7.632, 5.233, 17.323], [9.595, 1.109, 13.79], [7.476, 6.407, 19.46], [3.886, 0.427, 15.825], [3.889, 7.834, 18.159], [5.779, 3.774, 17.588], [10.489, 1.293, 15.948], [6.508, 5.662, 13.176], [3.853, 7.432, 15.871], [7.951, 5.012, 14.671], [0.518, 10.453, 12.047]]}, "structure_after_r2SCAN": {"cell_angstrom": [10.5, 10.5, 29.0], "elements": "O O O Si O Si O Si O O O Si Si O Si O Si O O Si O O O Si Si O O O Si Si O Si O Si O Si O Si O Si O O Si O Si O O O O Si O O O O O O O O O O Si O Si O Si O O O O O Si O O O O O Hf O Hf Hf Hf Hf O O O O Hf O O Hf O O Hf O O Hf O O Hf O O O Hf O O O O Hf O Hf Hf O O O Hf O Hf O Hf O Hf O O Hf O O O O O O O O O O Hf Hf O Hf O Hf O O Hf O O O O O O O O La O O O La Eu O Eu La O Eu Eu La", "tags": "00010110010111000001011011011100011010101001101101001010110000110101000111112111221121212222221222112111212122122211121211122221211211212212211211111111111111111111", "positions_angstrom": [[5.747, 2.725, 7.446], [1.735, 3.892, 5.477], [0.318, 4.396, 7.624], [6.38, 2.922, 8.907], [6.294, 5.914, 7.306], [5.898, 2.59, 14.65], [0.921, 2.538, 12.14], [0.259, 4.372, 5.996], [9.318, 0.576, 5.216], [8.949, 3.284, 12.206], [5.131, 6.697, 5.21], [2.019, 5.108, 15.513], [1.077, 4.825, 9.036], [3.37, 3.597, 11.737], [8.843, 1.992, 5.876], [10.344, 5.91, 5.593], [7.461, 5.685, 8.408], [9.013, 8.357, 5.855], [1.593, 8.544, 7.58], [6.772, 8.188, 10.227], [6.5, 4.325, 5.255], [6.084, 7.876, 11.648], [3.352, 5.105, 16.486], [5.953, 2.95, 5.857], [1.5, 8.049, 9.148], [5.655, 8.963, 9.377], [3.918, 0.04, 8.442], [9.439, 6.69, 15.023], [-0.039, 3.78, 11.723], [4.205, 8.943, 8.758], [9.634, 3.344, 5.386], [9.035, 6.769, 6.057], [1.346, 0.962, 8.248], [3.932, 4.327, 10.451], [4.464, 5.81, 10.976], [6.416, 5.857, 5.677], [0.637, 8.825, 10.226], [2.049, 9.017, 6.097], [7.022, 1.486, 9.345], [10.226, 0.905, 8.279], [7.226, 6.727, 9.64], [4.352, 7.884, 7.549], [3.193, 3.701, 6.205], [1.104, 6.456, 9.198], [5.383, 6.495, 12.235], [0.735, 9.336, 5.24], [3.052, 8.291, 9.707], [4.612, 2.128, 13.792], [9.304, 1.963, 7.445], [8.449, 1.854, 12.87], [8.743, 6.346, 7.63], [9.842, 10.011, 7.552], [5.364, 5.488, 18.816], [4.4, 3.028, 5.292], [7.828, 2.746, 17.815], [3.531, 5.275, 6.686], [5.184, 3.487, 9.826], [2.667, 4.474, 9.375], [7.236, 1.981, 5.541], [2.794, 10.474, 6.204], [9.833, 9.723, 5.952], [7.792, 6.409, 5.102], [8.013, 0.509, 10.196], [7.808, 0.921, 11.726], [3.943, 6.858, 6.312], [9.595, 0.871, 9.79], [7.516, 4.09, 8.725], [0.13, 4.063, 10.114], [2.828, 7.73, 5.499], [3.059, 2.506, 7.327], [2.815, 0.906, 7.557], [7.907, 9.38, 10.183], [0.73, 8.474, 13.358], [2.31, 0.326, 19.631], [0.551, 7.888, 17.689], [2.239, 8.083, 19.832], [0.516, 5.625, 23.101], [2.141, 1.938, 15.296], [9.299, 4.084, 17.33], [0.465, 1.42, 19.45], [2.267, 8.289, 21.996], [7.515, 5.626, 23.101], [5.694, 1.742, 16.02], [9.618, 9.53, 16.011], [7.517, 6.878, 21.517], [2.556, 0.514, 13.045], [9.265, 8.289, 21.999], [5.765, 2.755, 19.872], [7.514, 4.154, 21.713], [5.763, 3.038, 22.003], [0.515, 9.404, 21.713], [9.264, 4.478, 23.528], [7.517, 0.373, 23.107], [7.513, 1.627, 21.525], [3.902, 0.034, 17.768], [0.516, 0.372, 23.107], [5.77, 9.726, 23.528], [2.266, 4.475, 23.53], [2.19, 3.877, 18.065], [2.156, 2.843, 19.868], [7.518, 9.406, 21.71], [5.59, 8.068, 19.79], [9.396, 9.228, 18.003], [1.835, 6.66, 15.002], [5.76, 1.67, 23.479], [7.508, 8.542, 17.833], [2.264, 6.918, 23.468], [0.562, 6.759, 19.411], [5.765, 6.92, 23.471], [4.014, 5.625, 23.099], [2.672, 2.522, 13.267], [4.012, 4.152, 21.711], [9.263, 9.724, 23.531], [9.267, 1.668, 23.479], [2.253, 9.36, 18.101], [9.347, 3.428, 15.476], [5.603, 9.238, 17.927], [2.263, 1.665, 23.482], [0.255, 8.046, 15.247], [5.763, 4.48, 23.525], [4.07, 1.425, 19.366], [2.272, 5.555, 19.172], [5.98, 0.375, 19.068], [2.263, 3.035, 22.006], [0.515, 6.877, 21.516], [4.016, 6.878, 21.515], [2.268, 9.723, 23.526], [9.764, 5.401, 18.894], [9.268, 6.918, 23.473], [0.467, 2.69, 17.879], [2.326, 9.144, 15.979], [0.515, 1.625, 21.524], [3.815, 2.762, 17.906], [0.596, 0.03, 17.888], [9.263, 3.037, 22.004], [4.008, 6.71, 19.45], [4.012, 1.626, 21.524], [5.768, 8.289, 21.996], [9.028, 0.308, 19.173], [4.018, 0.372, 23.106], [4.02, 9.405, 21.712], [9.314, 2.711, 19.988], [7.548, 1.688, 19.461], [0.515, 4.152, 21.714], [2.199, 4.357, 14.118], [9.456, 8.041, 19.789], [4.198, 6.954, 13.296], [6.072, 4.135, 15.112], [7.278, 2.292, 13.858], [5.3, 9.139, 15.94], [0.155, 5.202, 12.447], [1.874, 6.611, 12.47], [0.89, 4.768, 16.633], [7.725, 5.269, 17.05], [9.627, 0.993, 13.538], [7.523, 6.495, 19.113], [3.845, 0.461, 15.393], [3.92, 7.89, 17.833], [5.824, 3.802, 17.319], [10.527, 1.339, 15.711], [6.556, 5.616, 12.835], [3.95, 7.441, 15.557], [8.141, 5.038, 14.296], [0.705, 10.403, 11.965]]}, "run_times": ["melt and quench of 2 cells with the learned potential PET-MAD, 64 runs (164 atoms): 2,066 to 4,894 s each on 4 vCPUs (AMD EPYC, Intel Xeon).", "r²SCAN relaxation in VASP, 127 runs (164 atoms): 2,316 to 6,812 s each on 16 vCPUs (AMD EPYC, Intel Xeon).", "HSE06 single point in VASP, 4 runs (164 atoms): 1,960 to 2,099 s each on 16 vCPUs (AMD EPYC)."]}